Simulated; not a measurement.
{"formula": "NaFe2Mo2O8(OH)·H2O", "space_group": "Cm", "property": "orbital make-up of the electronic states", "method": {"name": "r²SCAN+U (U = 2.5 eV on Fe and 2.7 eV on Mo), with Löwdin's projections of the states", "program": "our DFT code", "known_error": "In our tests on eleven compounds of Cr to Ni, VASP's U, which acts on other orbitals than our DFT code's, gave the d states 1 to 9 points more of the valence edge, in one made the lowest empty state another band's, and moved the d states' centre up by up to 0.4 eV and the anion's p down by up to 0.6 in the five where those were compared, while another choice of orbitals often changes a share by 10 to 60% of itself."}, "notes": ["Our DFT code projects the states on free atoms' orbitals, made orthogonal by Löwdin's method, and our own script averages over energy, so counts and shares are approximate.", "A shell's centre is the mean energy of the middle 80% of its filled states, over all its element's atoms, and its marks are the means around their 10% and 90% points. Its count includes its share of the bonds, so a formally empty shell has one too.", "What a shell has below the lowest energy that is counted, as in the 2s bands of N, O and F, is left out, so its count can be short.", "Energies are from the valence-band top, and states are counted down to −12 eV. A shell may have gaps between its marks, so its centre is a mean and needn't be a level. Weight in a distant band can pull a mark far out, and the centre too.", "The U lowers the filled states of the shell that it acts on and raises the empty ones, so these figures depend on its size.", "The shares of the highest filled and the lowest empty state are means over any states that are degenerate with them. Those within 0.3 eV can differ, since a flatter band nearby can outweigh that state.", "The rest of the states lies in shells that aren't named, such as most elements' outer s, or in no orbital, as between the atoms. Most metals' empty p shells aren't projected on, so their neighbours' counts and shares take in part of that weight.", "The remaining notes are on the crystal's structure and ground state.", "In our tests on oxides, the gap in r²SCAN with a U missed measured ones by 0.5 eV on average, and was about as often too wide as too narrow.", "r²SCAN+U can choose the wrong magnetic order, or give one to a crystal that really has none."], "caution": "The crystal's structure or ground state is in some doubt; see the notes after the results.", "structure": {"cell": {"a": 9.506, "b": 6.414, "c": 7.614, "beta": 116.42}, "sites": [["Na", "2a", -0.0009, 0, -0.0017], ["Fe", "4b", 0.2458, 0.2441, 0.503], ["Mo", "2a", 0.4167, 0, 0.2091], ["Mo", "2a", 0.5819, 0, 0.7907], ["O", "2a", 0.1435, 0, 0.5773], ["O", "2a", 0.2584, 0, 0.9779], ["O", "2a", 0.3345, 0, 0.3829], ["O", "2a", 0.6707, 0, 0.6237], ["O", "2a", 0.7368, 0, 0.0256], ["O", "2a", 0.8477, 0, 0.4127], ["O", "4b", 0.0345, 0.2757, 0.2373], ["O", "4b", 0.4642, 0.2247, 0.7592], ["H", "2a", 0.1758, 0, 0.7185], ["H", "2a", 0.8112, 0, 0.2686], ["H", "2a", 0.9706, 0, 0.4795]], "relaxed_in": "r²SCAN+U (U = 2.5 eV on Fe and 2.7 eV on Mo)", "starting_structure": "a calculated one from the Materials Project"}, "values": {"filled_shells": {"Fe 3d": {"electrons_per_atom": 6.1, "centre_eV": -3.36, "lower_mark_eV": -6.1, "upper_mark_eV": -0.3}, "Mo 4d": {"electrons_per_atom": 3.4, "centre_eV": -5.63, "lower_mark_eV": -6.6, "upper_mark_eV": -4.1}, "O 2p": {"electrons_per_atom": 4.9, "centre_eV": -4.27, "lower_mark_eV": -6.9, "upper_mark_eV": -2.4}, "H 1s": {"electrons_per_atom": 0.3, "centre_eV": -8.4, "lower_mark_eV": -9.3, "upper_mark_eV": -5.7}}, "shares_within_0.3_eV_of_the_valence_band_top_percent": {"Fe 3d": 89, "O 2p": 8, "Mo 4d": 2, "the rest": 1}, "shares_within_0.3_eV_of_the_conduction_band_bottom_percent": {"Mo 4d": 54, "O 2p": 31, "Fe 3d": 7, "the rest": 8}, "shares_of_the_highest_filled_state_percent": {"Fe 3d": 89, "O 2p": 9, "Mo 4d": 1, "the rest": 1}, "shares_of_the_lowest_empty_state_percent": {"Mo 4d": 52, "O 2p": 27, "Fe 3d": 14, "the rest": 7}}, "ground_state": {"method": "r²SCAN+U", "program": "our DFT code", "energy_above_hull_meV_per_atom": 14, "magnetic_order": "antiferromagnetic"}, "notes_on_the_results": {"notes": ["The remaining notes are on the crystal's structure and ground state.", "The electrons with a U may settle in several states, and this is the lowest that a search found in this cell."]}, "run_times": {"this_property": ["Our DFT code, r²SCAN+U single point with density of states (18 atoms, 100 k-points, 968-point k-mesh for the density of states, spin-polarised): 5.3 min on 16 vCPUs (Intel Xeon)."]}}